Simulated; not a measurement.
{"formula": "Yb2O2Se", "space_group": "P-3m1", "property": "relaxed structure and formation energy", "method": {"name": "r²SCAN", "program": "our DFT code", "known_error": "On oxides and halides in our tests, it missed measured formation enthalpies by 0.07 eV per atom and volumes by 1% on average."}, "notes": ["A learned potential took the relaxation's first steps, and DFT finished it. No distortion of lower symmetry was looked for, except any that an order of spins or orbitals brings, so the crystal may be unstable against one.", "The values with spin–orbit coupling rest on a further run, with no atom moved and the spins started along c. All the others leave it out. In our tests on six compounds, our DFT code and VASP differed by 0.01 eV per atom on average in the coupling's effect on the formation energy.", "The hull is built from a list of measured and predicted phases of these elements, in the same method. Most of those were relaxed by a learned potential and then loosely by DFT, which in a few left the potential's cell as it was.", "The states at the Fermi level are averaged over about 0.1 eV.", "The formation energy is relative to fcc Yb, O₂ molecules and trigonal Se.", "r²SCAN binds trivalent Yb too weakly, by about 0.6 eV for each Yb atom beyond its usual error, and divalent YbCl₂ by 0.4, in our tests against measurement. It also puts Yb's filled 4f levels too high, which narrows the gap of a compound of divalent Yb or closes it.", "r²SCAN can give a metal moments that are too large, or that the real one lacks, and can choose the wrong order."], "caution": "Some of these results are doubtful; see the notes after them.", "structure": {"cell": {"a": 3.748, "c": 6.832}, "sites": [["Yb", "2d", "1/3", "2/3", 0.2958], ["O", "2d", "1/3", "2/3", 0.6255], ["Se", "1a", 0, 0, 0]], "relaxed_in": "r²SCAN", "before_relaxation": {"source": "a measured one from the Crystallography Open Database", "space_group": "P-3m1", "cell": {"a": 3.761, "c": 6.697}, "sites": [["Yb", "2d", "1/3", "2/3", 0.29], ["O", "2d", "1/3", "2/3", 0.62], ["Se", "1a", 0, 0, 0]]}}, "values": {"formation_energy_eV_per_atom": -2.991, "energy_above_hull_meV_per_atom": 0, "cohesive_energy_eV_per_atom": 5.44, "band_gap_eV": 0.0, "states_at_fermi_level_per_eV_per_atom": 0.94, "unenhanced_sommerfeld_coefficient_mJ_per_K2_per_mol_of_atoms": 2.21, "density_g_per_cm3": 9.13, "volume_Å3_per_atom": 16.63, "magnetic_order": "ferromagnetic", "kind_of_order_is_decided_in_this_method": false, "net_moment_μB_per_formula_unit": 1.81, "formation_energy_with_spin_orbit_eV_per_atom": -3.037, "band_gap_with_spin_orbit_eV": 0.0, "states_at_fermi_level_with_spin_orbit_per_eV_per_atom": 1.01, "dimensions_of_bonding": 3, "is_polar": false, "nearest_neighbours_Å": {"Yb–O": 2.23, "Yb–Se": 2.96}, "neighbours": {"Yb": "4 O (3 at 2.23 and 1 at 2.25 Å) and 3 Se at 2.96 Å", "O": "4 Yb (3 at 2.23 and 1 at 2.25 Å)", "Se": "6 Yb at 2.96 Å"}, "shortest_distances_of_other_pairs_Å": {"Yb–Yb": 3.53}, "lowest_mixture_of_other_formulas": [{"formula": "Yb3O3Se", "space_group": "C2/m", "share_of_atoms": 0.56, "formation_energy_eV_per_atom": -3.168, "structure_is_by_analogy": true}, {"formula": "Yb4O4Se3", "space_group": "Amm2", "share_of_atoms": 0.44, "formation_energy_eV_per_atom": -2.723, "structure_is_by_analogy": true}], "energy_above_that_mixture_meV_per_atom": -19}, "measured": ["Measured at an unlisted temperature: a = 3.761 Å and c = 6.697 Å (Eick, Acta Crystallographica 13, 161, 1960; COD 2310838). The relaxed volume is 1.3% larger. In the measured cell, the relaxed fractional coordinates put every atom within 0.04 Å of its measured place.", "Measured: volume 16.41 Å³/atom (diffraction)."], "notes_on_the_results": {"notes": ["Through its 4 O and 3 Se, Yb shares edges with 12 Yb, and corners with 3 Yb.", "Another structure of this formula, one built by analogy in space group P6_3/mmc, lies 3 meV per atom below the crystal, which counts as a tie, and has nearly the same volume.", "The relaxed crystal is itself among the listed phases, one from the Materials Project, and the Materials Project or the COD lists a sample in its space group.", "The magnetic order is undecided, since the lowest states are too close to rank with confidence.", "With an open 4f shell on Yb, the crystal may really have a gap: in our tests r²SCAN left none in NaYbS₂, to which HSE06 gave 2.2 eV."]}, "run_times": {"relaxation_and_ground_state": ["Our DFT code, r²SCAN single point, 12 runs: from 8 s (5 atoms, 648 k-points, light settings) to 1.8 min (5 atoms, 1,352 k-points, spin-polarised) on 4 vCPUs, summing to 8.3 min.", "Our DFT code, r²SCAN single point, 5 runs (10 atoms, spin-polarised): from 20 s (676 k-points) to 3.0 min (324 k-points, light settings) on 16 vCPUs (AMD EPYC), summing to 5.5 min.", "Our DFT code, r²SCAN relaxation (5 atoms, 450 k-points, spin-polarised, 8 steps): 63 s on 16 vCPUs (AMD EPYC).", "Our DFT code, r²SCAN single point with band energies (5 atoms, 1,352 k-points, bands at 296 k-points, spin-polarised): 28 s on 16 vCPUs (AMD EPYC).", "Our DFT code, r²SCAN single point with density of states (5 atoms, 243 k-points, 1,944-point k-mesh for the density of states, spin-polarised): 32 s on 4 vCPUs (AMD EPYC).", "Our DFT code, r²SCAN+SOC single point with density of states (5 atoms, 243 k-points, 1,944-point k-mesh for the density of states): 42 s on 16 vCPUs (AMD EPYC).", "Together these used 2.6 vCPU-hours."]}}